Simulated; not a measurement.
{"formula": "BaInMoF6", "space_group": "P-3", "property": "orbital make-up of the electronic states", "method": {"name": "r²SCAN+U (U = 2.7 eV on Mo), with Löwdin's projections of the states", "program": "our DFT code", "known_error": "In our tests on eleven compounds of Cr to Ni, VASP's U, which acts on other orbitals than our DFT code's, gave the d states 1 to 9 points more of the valence edge, in one made the lowest empty state another band's, and moved the d states' centre up by up to 0.4 eV and the anion's p down by up to 0.6 in the five where those were compared, while another choice of orbitals often changes a share by 10 to 60% of itself."}, "notes": ["Our DFT code projects the states on free atoms' orbitals, made orthogonal by Löwdin's method, and our own script averages over energy, so counts and shares are approximate.", "A shell's centre is the mean energy of the middle 80% of its filled states, over all its element's atoms, and its marks are the means around their 10% and 90% points. Its count includes its share of the bonds, so a formally empty shell has one too.", "What a shell has below the lowest energy that is counted, as in the 2s bands of N, O and F, is left out, so its count can be short.", "Energies are from the valence-band top, and states are counted down to −12 eV, or −17 for Ba 5p and In 5s. A shell may have gaps between its marks, so its centre is a mean and needn't be a level. Weight in a distant band can pull a mark far out, and the centre too.", "The U lowers the filled states of the shell that it acts on and raises the empty ones, so these figures depend on its size.", "The shares of the highest filled and the lowest empty state are means over any states that are degenerate with them. Those within 0.3 eV can differ, since a flatter band nearby can outweigh that state.", "The rest of the states lies in shells that aren't named, such as most elements' outer s, or in no orbital, as between the atoms. Most metals' empty p shells aren't projected on, so their neighbours' counts and shares take in part of that weight.", "The empty d shell of Ba is projected on for the shares, and not for the counts.", "The d shell of Ba is wide enough to take in part of the neighbours' states, so its weight in the filled states can be too high.", "These states are calculated without spin–orbit coupling, which would split Ba 5p and In 5p.", "The remaining notes are on the crystal's structure and ground state.", "The gap in r²SCAN+U may be too narrow, but a U on Mo or W can also open a gap in a crystal that is really a metal.", "r²SCAN+U can choose the wrong magnetic order, or give one to a crystal that really has none."], "caution": "The crystal's structure or ground state is in some doubt; see the notes after the results.", "values": {"filled_shells": {"Ba 5p": {"electrons_per_atom": 5.9, "centre_eV": -11.81, "lower_mark_eV": -11.9, "upper_mark_eV": -10.9}, "In 5s": {"electrons_per_atom": 1.8, "centre_eV": -1.63, "lower_mark_eV": -5.8, "upper_mark_eV": -0.2}, "In 5p": {"electrons_per_atom": 0.4, "centre_eV": -4.54, "lower_mark_eV": -6.4, "upper_mark_eV": -1.0}, "Mo 4d": {"electrons_per_atom": 3.9, "centre_eV": -2.69, "lower_mark_eV": -5.9, "upper_mark_eV": -0.2}, "F 2p": {"electrons_per_atom": 5.7, "centre_eV": -4.47, "lower_mark_eV": -5.8, "upper_mark_eV": -3.2}}, "shares_within_0.3_eV_of_the_valence_band_top_percent": {"Mo 4d": 38, "F 2p": 29, "In 5s": 28, "In 5p": 1, "Ba 5d": 1, "the rest": 3}, "shares_within_0.3_eV_of_the_conduction_band_bottom_percent": {"In 5p": 80, "F 2p": 8, "Ba 5d": 5, "Mo 4d": 2, "In 5s": 1, "the rest": 5}, "shares_of_the_highest_filled_state_percent": {"Mo 4d": 38, "F 2p": 31, "In 5s": 28, "Ba 5d": 1, "the rest": 2}, "shares_of_the_lowest_empty_state_percent": {"In 5p": 77, "F 2p": 8, "Ba 5d": 7, "Mo 4d": 2, "the rest": 7}}, "structure": {"cell": {"a": 6.639, "c": 8.344}, "sites": [["Ba", "2d", "1/3", "2/3", 0.1918], ["In", "1a", 0, 0, 0], ["In", "1b", 0, 0, 0.5], ["Mo", "2d", "1/3", "2/3", 0.749], ["F", "6g", 0.0422, 0.3982, 0.6405], ["F", "6g", 0.0895, 0.6812, 0.8955]], "relaxed_in": "r²SCAN+U (U = 2.7 eV on Mo)", "starting_structure": "a calculated one from the Alexandria database"}, "ground_state": {"method": "r²SCAN+U", "program": "our DFT code", "energy_above_hull_meV_per_atom": 111, "magnetic_order": "antiferromagnetic", "kind_of_order_is_decided_in_this_method": false}, "notes_on_the_results": {"notes": ["The highest energy at which Ba 5p holds most of the states is −11.72 eV, and the next band begins 5.25 eV above that.", "The remaining notes are on the crystal's structure and ground state.", "The crystal's relaxation began in space group P-31c with 18 atoms in the primitive cell, and didn't keep that symmetry.", "The lowest calculated mixture of competing phases rests on the fitted energy of Mo, with which that metal's compounds are usually off by 0.1 eV for each of its atoms, and seldom by over 0.3. Alloys and other metal-rich compounds of Mo are left out in r²SCAN+U, and one of them might lower the mixture.", "The magnetic order is undecided, since the lowest states are too close to rank with confidence.", "The gap depends on the order: in r²SCAN+U and on the same k-points, another state, with a net moment of 3.0 μB per formula unit, has a gap that is 0.16 eV narrower."]}, "run_times": {"this_property": ["Our DFT code, r²SCAN+U single point with density of states, 2 runs (36 atoms, 75 k-points, 400-point k-mesh for the density of states, spin-polarised): 6.2 to 7.3 min each on 16 vCPUs (AMD EPYC).", "Of these, the runs added for the analysis of the shells (methods run: r²SCAN+U) used 1.9 vCPU-hours.", "Of these, the runs added for the analysis of the band edges (methods run: r²SCAN+U) used 98 vCPU-minutes.", "A calculation may also rest on runs that weren't added for it."]}}